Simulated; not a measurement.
{"formula": "MgTi4Ir5", "space_group": "P4/mmm", "property": "plasma frequency and Fermi velocity", "method": {"name": "r²SCAN", "program": "The DFT code and BoltzTraP2 26.3.1", "known_error": "In our tests on 28 metals, its plasma frequencies missed the measured ones by 13% in the median and were mostly too high, most of all in the magnets Fe and FeSn, at 1.7 and 2.6 times the measured."}, "notes": ["BoltzTraP2 interpolated the bands from 2277 irreducible k-points. The sums over the Fermi surface are at 300 K, without spin–orbit coupling. The plasma frequency is Drude's, unscreened. All electrons are taken to have one mean free path λ, which isn't calculated. Correlations that make electrons heavier are left out."], "values": {"plasma_frequency_eV": 3.86, "rms_fermi_velocity_1e5_m_per_s": 3.85, "resistivity_times_mean_free_path_1e-16_ohm_m2": 15.2, "lowest_plasma_frequency_eV": 3.35, "highest_plasma_frequency_eV": 4.1, "resistivity_times_mean_free_path_along_best_axis_1e-16_ohm_m2": 13.9, "resistivity_times_mean_free_path_along_worst_axis_1e-16_ohm_m2": 18.6}, "structure": {"cell": {"a": 2.972, "c": 16.889}, "sites": [["Mg", "1a", 0, 0, 0], ["Ti", "2g", 0, 0, 0.1952], ["Ti", "2g", 0, 0, 0.3982], ["Ir", "1d", 0.5, 0.5, 0.5], ["Ir", "2h", 0.5, 0.5, 0.1064], ["Ir", "2h", 0.5, 0.5, 0.296]], "relaxed_in": "r²SCAN", "starting_structure": "a calculated one from the Alexandria database"}, "ground_state": {"method": "r²SCAN", "program": "dft", "energy_above_hull_meV_per_atom": 31, "magnetic_order": "none"}, "notes_on_the_results": {"notes": ["The plasma frequency is 4.10 eV in the ab plane and 3.35 along c, with a root mean square of 3.86. On their own k-mesh, these sums have 0.57 states per eV and atom at the Fermi level.", "The resistivity times λ is 13.9 × 10⁻¹⁶ Ω m² in the ab plane and 18.6 along c, with a harmonic mean of 15.2."]}, "run_times": {"this_property": ["r²SCAN single point with band energies (10 atoms, 507 k-points, bands at 63 k-points): 24 s on 4 vCPUs (AMD EPYC).", "r²SCAN single point with band energies, 10 runs (10 atoms, 507 k-points): from 9 s (bands at 156 k-points) to 21 s (bands at 900 k-points) on 16 vCPUs (AMD EPYC), summing to 2.6 min.", "BoltzTraP2, band interpolation and Boltzmann transport, 5 runs (10 atoms, 13 bands): from 7 s (63 irreducible k-points) to 45 s (2,277 irreducible k-points) on 4 vCPUs (AMD EPYC), summing to 82 s.", "Together these used 49 vCPU-minutes."]}}